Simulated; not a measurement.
{"formula": "NiPtBi6", "space_group": "C2/m", "property": "orbital make-up of the electronic states", "method": {"name": "r²SCAN+rVV10, with Löwdin's projections of the states", "program": "our DFT code", "known_error": "In our tests on 61 crystals, our DFT code and VASP agreed within 0.05 eV on a centre and 1 point on a share nine times in ten, but another choice of orbitals often changes a share by 10 to 60% of itself, and typically moves a centre by 0.1 eV, or by 0.3 for an early metal's d and 0.7 for a metal's p."}, "notes": ["Our DFT code projects the states on free atoms' orbitals, made orthogonal by Löwdin's method, and our own script averages over energy, so counts and shares are approximate.", "A shell's centre is the mean energy of the middle 80% of its filled states, over all its element's atoms, and its marks are the means around their 10% and 90% points. Its count includes its share of the bonds, so a formally empty shell has one too.", "Energies are from the Fermi level, and states are counted down to −12 eV, or −17 for Bi 6s and Bi 6p. A shell may have gaps between its marks, so its centre is a mean and needn't be a level. Weight in a distant band can pull a mark far out, and the centre too.", "Densities of states are of both spins, and are converged to about 5%, except beside narrow peaks and in dips. Those at the Fermi level are averaged over about 0.1 eV, so beside a steep edge they take in its tail.", "The rest of the states lies in shells that aren't named, such as most elements' outer s, or in no orbital, as between the atoms. Most metals' empty p shells aren't projected on, so their neighbours' counts and shares take in part of that weight.", "These states are calculated without spin–orbit coupling, which would split Bi 6p and Pt 5d."], "structure": {"cell": {"a": 13.7, "b": 9.681, "c": 9.699, "beta": 134.98}, "sites": [["Ni", "4e", 0.25, 0.25, 0], ["Pt", "4f", 0.25, 0.25, 0.5], ["Bi", "4i", 0.1534, 0, 0.3086], ["Bi", "4i", 0.1641, 0, 0.9885], ["Bi", "8j", 0.0069, 0.3345, 0.6657], ["Bi", "8j", 0.1653, 0.3409, 0.1584]], "relaxed_in": "r²SCAN+rVV10", "starting_structure": "a calculated one from the Alexandria database"}, "values": {"filled_shells": {"Ni 3d": {"electrons_per_atom": 8.9, "centre_eV": -2.16, "lower_mark_eV": -3.2, "upper_mark_eV": -1.2}, "Pt 5d": {"electrons_per_atom": 9.0, "centre_eV": -3.78, "lower_mark_eV": -5.0, "upper_mark_eV": -2.2}, "Bi 6s": {"electrons_per_atom": 1.9, "centre_eV": -11.12, "lower_mark_eV": -12.7, "upper_mark_eV": -6.5}, "Bi 6p": {"electrons_per_atom": 3.2, "centre_eV": -3.04, "lower_mark_eV": -6.7, "upper_mark_eV": -0.9}}, "states_at_the_fermi_level_per_eV_per_atom": 0.55, "mean_states_per_eV_per_atom_in_ranges_from_the_fermi_level": {"−1.5 to 0 eV": 0.51, "−0.3 to 0 eV": 0.47, "0 to 0.3 eV": 0.51, "0 to 1.5 eV": 0.43}, "shares_at_the_fermi_level_percent": {"Bi 6p": 61, "Ni 3d": 15, "Bi 6s": 11, "Pt 5d": 8, "the rest": 5}, "states_at_the_fermi_level_per_eV_per_atom_of_its_element": {"Ni 3d": 0.68, "Pt 5d": 0.36, "Bi 6s": 0.08, "Bi 6p": 0.45}}, "ground_state": {"method": "r²SCAN+rVV10", "program": "our DFT code", "energy_above_hull_meV_per_atom": 34, "magnetic_order": "none"}, "notes_on_the_results": {"notes": ["Within 1.5 eV of the Fermi level the density of states, per eV and atom and averaged over about 0.1 eV, is highest (0.99) at the lower end of that range. Within 1.5 eV of the Fermi level it is lowest (0.21) at −0.60 eV."]}, "run_times": {"this_property": ["Our DFT code, r²SCAN+rVV10 single point with density of states (16 atoms, 5×5×5 k-mesh, 10×10×10 k-mesh for the density of states): 2.7 min on 16 vCPUs (Intel Xeon)."]}}